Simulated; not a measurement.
{"formula": "La8Y6Mg", "space_group": "R-3", "property": "a calculation that gave no result", "of": {"calculation": "a calculation of field gradients", "settings": {"element": "La", "spin_orbit": false}}, "method": {"name": "a calculation of field gradients, for the crystal as relaxed in r²SCAN", "program": "dft"}, "notes": ["The remaining notes are on the crystal's structure and ground state.", "r²SCAN can give a metal moments that are too large, or that the real one lacks, and can choose the wrong order."], "caution": "The crystal's structure or ground state is in some doubt; see the notes after the results.", "structure": {"cell": {"a": 6.386, "c": 44.786}, "sites": [["La", "6c", 0, 0, 0.3333], ["La", "18f", 0.0001, 0.3336, 0.132], ["Y", "18f", 0.0005, 0.3277, 0.9345], ["Mg", "3a", 0, 0, 0]], "relaxed_in": "r²SCAN", "starting_structure": "a calculated one from the Alexandria database"}, "ground_state": {"method": "r²SCAN", "program": "dft", "energy_above_hull_meV_per_atom": 63, "magnetic_order": "ferrimagnetic", "kind_of_order_is_decided_in_this_method": false}, "notes_on_the_results": {"notes": ["The electrons settled in another state when they were calculated again.", "The remaining notes are on the crystal's structure and ground state.", "The magnetic order is undecided, since the runs disagree on how the lowest states rank."]}, "run_times": {"this_calculation": ["r²SCAN single point with electric field gradients, 2 runs (15 atoms, 400 k-points, spin-polarised): 2.6 to 6.3 min each on 16 vCPUs."]}}